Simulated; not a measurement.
{"formula": "Cu2MnInS4", "space_group": "I-42m", "property": "band gap", "method": {"name": "HSE06, without phonons or spin–orbit coupling", "program": "dft", "known_error": "In our tests HSE06 and r²SCAN disagreed on which magnets are half-metals, as on Co₂MnSi and Co₂FeSi, and we have no test of one spin's gap against measurement."}, "notes": ["HSE06 exaggerates a metal's splitting of the spins, and can make a half-metal of one that really has no such gap, or no moments.", "The calculation keeps the crystal's symmetry, so it could miss a gap that needs orbitals or charges to order, or atoms to pair.", "The remaining notes are on the crystal's structure and ground state.", "Without a U, r²SCAN can turn an insulating sulfide or selenide with moments into a metal, as r²SCAN did GaV₄S₈ in our tests, though most such metals had no gap in HSE06 either.", "r²SCAN can give a metal moments that are too large, or that the real one lacks, and can choose the wrong order."], "caution": "The crystal's structure or ground state is in some doubt; see the notes after the results.", "values": {"band_gap_eV": 0.0, "gap_of_one_spin_eV": 2.57}, "structure": {"cell": {"a": 5.453, "c": 10.813}, "sites": [["Cu", "4d", 0, 0.5, 0.25], ["Mn", "2a", 0, 0, 0], ["In", "2b", 0, 0, 0.5], ["S", "8i", 0.2402, 0.2402, 0.1353]], "relaxed_in": "r²SCAN", "starting_structure": "a calculated one from the Alexandria database"}, "ground_state": {"method": "r²SCAN", "program": "dft", "energy_above_hull_meV_per_atom": 7, "band_gap_eV": 0.0, "magnetic_order": "ferromagnetic"}, "notes_on_the_results": {"notes": ["It is a half-metal in HSE06: the minority spin has a gap of 2.57 eV, with the Fermi level about 0.5 eV above the gap's lower edge.", "In r²SCAN it is a half-metal too.", "The remaining notes are on the crystal's structure and ground state.", "The Mn ions lie on a symmetry axis and, by a rough count from the net moment, may have their d level partly filled. Uniform strains that split it led to no clearly lower state, but no run started from a Jahn–Teller distortion that alternates from ion to ion. So r²SCAN could have missed a gap that needs such a distortion, or an order of the orbitals or charges."]}, "run_times": {"this_property": ["HSE06 single point with band energies, 2 runs (8 atoms, 5×5×5 k-mesh, bands at 9 k-points, spin-polarised): 5.5 to 5.8 min each on 16 vCPUs (AMD EPYC).", "PBEsol+U single point, 2 runs (8 atoms, 16 k-points, spin-polarised): 7 s each on 4 vCPUs (AMD EPYC).", "PBEsol+U search for the lowest filling of the orbitals (8 atoms, 16 k-points, spin-polarised, light settings): 5 s on 4 vCPUs (AMD EPYC).", "Together these used 3.0 vCPU-hours."]}}